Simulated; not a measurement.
{"formula": "YCrTiO5", "space_group": "Pbam", "property": "magnetic ground state among collinear orders", "method": {"name": "r²SCAN+U (U = 1 eV on Cr and 1.4 eV on Ti)", "program": "dft", "known_error": "On oxides and halides with a U in our tests, it told rightly whether a magnet has a net moment or is an antiferromagnet in 158 of 184, missed measured ordered moments by 0.3 μB on average, and gave an order to 10 of 11 that really have none. Its competing phases and elements may have used one too. Put on one zero, their energies agreed within 0.13 meV per atom in nine of ten, but about one magnetic run in fifty ended in another state."}, "notes": ["The moments are spins alone, and a site's is that within a sphere whose radius is about 0.4 of its atom's shortest bond.", "In our tests on oxides, the gap in r²SCAN with a U missed measured ones by 0.5 eV on average, and was about as often too wide as too narrow."], "caution": "Some of these results are doubtful; see the notes after them.", "values": {"magnetic_order": "antiferromagnetic", "kind_of_order_is_decided_in_this_method": true, "net_moment_μB_per_formula_unit": 0.0, "site_moments_μB": {"Cr": [2.36, -2.36]}, "list_of_orders": [{"order": "the ground state's order (spins opposed in all of the Cr–Cr pairs at 2.85 Å, all at 2.95 Å, all at 5.63 Å and none at 7.36 Å)", "energy_meV_per_magnetic_atom": -21}, {"order": "spins opposed in all of the Cr–Cr pairs at 2.85 Å, all at 2.95 Å, half at 5.63 Å and none at 7.36 Å", "energy_meV_per_magnetic_atom": -20}, {"order": "spins opposed in all of the Cr–Cr pairs at 2.85 Å, all at 2.95 Å, half at 5.63 Å and all at 7.36 Å", "energy_meV_per_magnetic_atom": -20}, {"order": "spins opposed in all of the Cr–Cr pairs at 2.85 Å, all at 2.95 Å, none at 5.63 Å and none at 7.36 Å", "energy_meV_per_magnetic_atom": -19.7}, {"order": "parallel spins", "energy_meV_per_magnetic_atom": 0}]}, "structure": {"cell": {"a": 7.393, "b": 8.529, "c": 5.763}, "sites": [["Y", "4g", 0.1398, 0.3298, 0], ["Cr", "4e", 0, 0, 0.2448], ["Ti", "4h", 0.1184, 0.647, 0.5], ["O", "4f", 0, 0.5, 0.2787], ["O", "4g", 0.1674, 0.0603, 0], ["O", "4h", 0.1563, 0.078, 0.5], ["O", "8i", 0.1105, 0.7894, 0.2468]], "relaxed_in": "r²SCAN+U (U = 1 eV on Cr and 1.4 eV on Ti)", "starting_structure": "a guess, made by putting other elements into another crystal's structure, and relaxing or resizing it with learned potentials"}, "ground_state": {"method": "r²SCAN+U", "program": "dft", "energy_above_hull_meV_per_atom": 0}, "notes_on_the_results": {"notes": ["By their coarse meshes of k-points, the list's energies can be several meV off.", "Spins are opposed in all of the Cr–Cr pairs at 2.82 Å and in all at 2.94 Å. The spins form alternating (011) layers, 2.4 Å apart.", "This is the lowest state found from 18 collinear starts. The list's distances and energies, per Cr, are from rougher runs with fewer k-points, on the structure relaxed from parallel spins. With the two compared states relaxed and with the full k-points, this state lies 24 meV per Cr below parallel spins. The list leaves out further states, from −11.5 up."]}}